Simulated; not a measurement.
{"formula": "MoNi2Rh", "space_group": "I-4m2", "property": "orbital make-up of the electronic states", "method": {"name": "r²SCAN, with Löwdin's projections of the states", "program": "our DFT code", "known_error": "In our tests on 61 crystals, our DFT code and VASP agreed within 0.05 eV on a centre and 1 point on a share nine times in ten, but another choice of orbitals often changes a share by 10 to 60% of itself, and typically moves a centre by 0.1 eV, or by 0.3 for an early metal's d and 0.7 for a metal's p."}, "notes": ["Our DFT code projects the states on free atoms' orbitals, made orthogonal by Löwdin's method, and our own script averages over energy, so counts and shares are approximate.", "A shell's centre is the mean energy of the middle 80% of its filled states, over all its element's atoms, and its marks are the means around their 10% and 90% points. Its count includes its share of the bonds, so a formally empty shell has one too.", "Energies are from the Fermi level, and states are counted down to −12 eV, or −17 for Mo 4d. A shell may have gaps between its marks, so its centre is a mean and needn't be a level. Weight in a distant band can pull a mark far out, and the centre too.", "Densities of states are of both spins, and are converged to about 5%, except beside narrow peaks and in dips. Those at the Fermi level are averaged over about 0.1 eV, so beside a steep edge they take in its tail.", "The rest of the states lies in shells that aren't named, such as most elements' outer s, or in no orbital, as between the atoms. Most metals' empty p shells aren't projected on, so their neighbours' counts and shares take in part of that weight."], "caution": "The crystal's structure or ground state is in some doubt; see the notes after the results.", "structure": {"cell": {"a": 3.649, "c": 7.488}, "sites": [["Mo", "2a", 0, 0, 0], ["Ni", "2b", 0, 0, 0.5], ["Ni", "2c", 0, 0.5, 0.25], ["Rh", "2d", 0, 0.5, 0.75]], "relaxed_in": "r²SCAN", "starting_structure": "a calculated one from the Alexandria database"}, "values": {"filled_shells": {"Mo 4d": {"electrons_per_atom": 5.2, "centre_eV": -3.3, "lower_mark_eV": -5.5, "upper_mark_eV": -0.8}, "Ni 3d": {"electrons_per_atom": 8.8, "centre_eV": -2.05, "lower_mark_eV": -4.1, "upper_mark_eV": -0.6}, "Rh 4d": {"electrons_per_atom": 8.2, "centre_eV": -3.39, "lower_mark_eV": -5.3, "upper_mark_eV": -0.9}}, "states_at_the_fermi_level_per_eV_per_atom": 0.78, "mean_states_per_eV_per_atom_in_ranges_from_the_fermi_level": {"−1.5 to 0 eV": 1.45, "−0.3 to 0 eV": 0.9, "0 to 0.3 eV": 0.75, "0 to 1.5 eV": 0.84}, "shares_at_the_fermi_level_percent": {"Ni 3d": 43, "Mo 4d": 32, "Rh 4d": 16, "the rest": 8}, "states_at_the_fermi_level_per_eV_per_atom_of_its_element": {"Mo 4d": 1.01, "Ni 3d": 0.67, "Rh 4d": 0.51}}, "ground_state": {"method": "r²SCAN", "program": "our DFT code", "energy_above_hull_meV_per_atom": 25, "magnetic_order": "none"}, "notes_on_the_results": {"notes": ["Within 1.5 eV of the Fermi level the density of states, per eV and atom and averaged over about 0.1 eV, is highest (2.16) at −1.35 eV. Within 1.5 eV of the Fermi level it is lowest (0.63) at +0.55 eV.", "The remaining notes are on the crystal's structure and ground state.", "The crystal lies 25 meV per atom above another structure of this formula, one built by analogy with a form of MoNi₂Ir, in space group Pnma."]}, "run_times": {"this_property": ["Our DFT code, r²SCAN single point with density of states (4 atoms, 11×11×11 k-mesh, 20×20×20 k-mesh for the density of states): 1.7 min on 4 vCPUs (Intel Xeon)."]}}